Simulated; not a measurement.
{"fragment": "Si2H6", "formula": "Si2H6", "covered_by": "I*, 8 in the cell, or 5.9 a nm²", "face": "Mo₃Si(110)", "about": "Part of a network of reactions for the thermal atomic layer deposition of Mo3Si on itself. The slab was cut from the crystal at rev-vdW-DF2's lattice (a = 4.891 Å), and is 6.7 Å thick, with its lowest 44% of atoms held and Si outermost. In rev-vdW-DF2 it had the lowest surface energy of 15 endings of 5 low-index faces that aren't polar, each in its smallest cell, at chemical potentials midway between those of the film's equilibria with its two neighbouring solids. In rev-vdW-DF2's tests of this slab with Cl, CO and an adatom, a finer k-mesh than the energies' moved an energy of adsorption by up to 0.008 eV (0.5%), a wider cell (where the site was the same) by 0.005 eV (0.3%), and more held layers by 0.05 eV (3.1%), where the percentages are of those energies' mean size.", "method": "Plane-wave PAW DFT in our DFT code. rev-vdW-DF2 made the structures and vibrations, from starts that learned potentials proposed, and r²SCAN+rVV10, optB88-vdW and RPBE are single points on those structures. optB88-vdW is close kin to rev-vdW-DF2, so their agreement shows little. RPBE has no dispersion, so it binds large fragments too weakly, to the slab and to each other. A star marks what is adsorbed. Energies are electronic, with no zero-point energy unless they say so. PET-MAD ran with D3 dispersion. The slab is Mo48Si24, with its lowest 32 atoms held, in a cell of 1.35 nm² by 27.5 Å, with a dipole correction. Its k-mesh is 2×2 shifted for structures and 3×3 shifted for energies, which are extrapolated from a Gaussian smearing of 0.2 eV. Each energy had a search for lower electronic states. rev-vdW-DF2's also tested for a magnet, and the other methods have spin only where it found one. In a bond or a structure the slab's atoms are marked (s) and the layer's (l), and z is from the slab's highest atom under the layer alone. Atoms count as bonded within 1.22 times the sum of their covalent radii plus 0.1 Å, and hollows of different stacking aren't told apart. Wavenumbers are with the slab held still, so by the reduced mass the stretch of a bond to one of its atoms is too low, by up to about half where that atom is much the lighter. The layer is held still too, so the stretch of a heavy atom's bond to one of its light atoms can be several times too low. The layer's copies are spectators, and whatever the equation names is added to them. Every structure has that same count, which stay whole on the slab but are arranged anew, and its energy is taken against the layer alone, as its own search arranged it, which needn't be the lowest way. What is added can squeeze the spectators into the rest of a small cell, which can cost more than on a wide face at this coverage. Only a metal atom that is added, bare or in a complex, may bond to spectators, and not if one of its ligands is their like. Any other bond to one counts as another species, and so as another step. Whether such a layer would form, or last at a process's temperature, isn't tested here.", "the_layer_alone_in_rev-vdW-DF2": {"copies_by_their_bonds": {"I to 1 Mo and 1 Si": 8}}, "known_errors": ["Against 9 binding energies of H, O and small molecules on Ru, Rh and Ir, derived from measurements, the mean absolute error was 0.33 eV (29% of the mean size) in rev-vdW-DF2, 0.49 (43%) in r²SCAN+rVV10, 0.33 (29%) in optB88-vdW and 0.29 (25%) in RPBE. In rev-vdW-DF2, all of them were too strong. RPBE's error is mostly that of NH₃ and two alkanes, which it binds too weakly or not at all. In rev-vdW-DF2, 7 differences between them of over 0.2 eV (0.61 on average) were 25% off, and 100% had the right sign. So rev-vdW-DF2 missed our pass mark (0.2 eV and 25%, with differences under 50% off and 85% right in sign). Trends between faces are barely tested. No measured case had a halogen, a precursor or a large ligand, or was on Mo or a compound.", "That check is of clean faces. Among spectators only two values were checked, water's binding among O on Ru and CO's barrier to burning among O on Rh (with 0.44 of a layer, against the measured 0.5), and the mean absolute error was 0.18 eV (20% of the mean size) in rev-vdW-DF2, 0.33 (37%) in r²SCAN+rVV10, 0.18 (21%) in optB88-vdW and 0.27 (30%) in RPBE. These are too few for a pass.", "A lower arrangement may exist. A fragment that is no step's reactant has seldom had such a start.", "Of 161 random states and tops on covered faces, a search twice as long from another seed found one lower by over 0.1 eV for 29 (18%), by 1.12 eV at most, and only a higher one for 25. It found one for 1 of the 2 that had none.", "In 14 random cases with no spin in the narrower cells, VASP's r²SCAN+rVV10 gave the saddles' heights over their two ends within 0.008 eV of this program's on average (1.0% of their mean size), and 0.04 eV at worst."], "search": "The learned potential PET-MAD relaxed 56 starts, and then 48 changes to the lowest. The starts brought the free molecule down onto the layer or into a hole in it, or took its poses from the clean face, so a lower form may lie behind a barrier. Some were set aside, as two spectators came within bonding distance (7 starts); it bonded to a spectator (4 starts); it broke up (2 starts). Another learned potential relaxed the lowest again. DFT relaxed 5 of the proposed structures.", "reaction": "Si2H6(g) → Si2H6*", "its_energy_eV": {"covered": {"rev-vdW-DF2": -0.26, "r²SCAN+rVV10": -0.28, "optB88-vdW": -0.36, "RPBE": 0.15, "range": "0.51 eV, 194% of their mean size (0.10 eV without RPBE)", "signs": "differ, but only by RPBE's"}, "clean": {"rev-vdW-DF2": -1.72, "r²SCAN+rVV10": -1.86, "optB88-vdW": -1.53, "RPBE": -0.82}}, "rise_from_the_clean_face_eV": {"rev-vdW-DF2": 1.45, "r²SCAN+rVV10": 1.58, "optB88-vdW": 1.17, "RPBE": 0.97, "range": "0.61 eV, 47% of their mean size (0.41 eV without RPBE)", "signs": "agree"}, "entrance": "PET-MAD pressed the molecule through the layer onto the slab and lifted it off in several ways, and DFT relaxed only the highest point of the lowest one or two, with the height of its centre held and springs that keep its bonds from stretching far, which can raise it. A point whose layer then moved by over 0.8 Å is passed over, so the easiest way in may be lower. It lay 4.6 Å from the slab, and at 1.20 eV against the free molecule in rev-vdW-DF2. It was still 1.6 Å above the layer there, so that energy probably comes from bending the molecule or rearranging the layer, which weren't told apart. It may be a real cost of getting ready to bind, or may be the search's.", "in_rev-vdW-DF2": {"bonded": "it lies clear of the slab", "bonded_on_the_clean_face": "Si to 2 Mo and 2 Si; H to 1 Mo; Si to 1 Mo and 1 Si; H to 1 Si", "bonds_to_the_slab_Å": "none, and the nearest contact is 4.57 Å", "own_bonds_Å": {"Si1–H2": 1.49, "Si1–H3": 1.49, "Si1–H4": 1.49, "Si1–Si5": 2.35, "Si5–H6": 1.5, "Si5–H7": 1.49, "Si5–H8": 1.49}, "bader_charge_e": -0.02, "bader_charges_e": {"Si1": 1.94, "H2": -0.65, "H3": -0.65, "H4": -0.65, "Si5": 1.94, "H6": -0.65, "H7": -0.65, "H8": -0.65}, "work_function_eV": {"the_layer_alone": 4.83, "with_it": 4.85}, "wavenumbers_cm-1": "33 34 50 56 76 107 160 365 375 416 605 609 810 885 905 909 921 923 2139 2146 2148 2150 2157 2159", "to_the_nearest_spectators_Å": ["H3–I(l) 3.39", "H8–I(l) 3.51", "Si5–I(l) 4.13"], "structure_Å": "Si1 0.00 0.00 5.64; H2 -0.33 1.46 5.56; H3 -0.65 -0.70 4.49; H4 -0.58 -0.54 6.90; Si5 2.33 -0.32 5.65; H6 2.89 0.20 6.93; H7 2.65 -1.78 5.55; H8 2.98 0.40 4.52; I(l) -2.73 0.60 2.14; I(l) 5.19 -0.95 2.14; I(l) 1.29 -2.25 2.14"}, "notes": ["Si2H6* is bound differently on the clean face (Si to 2 Mo and 2 Si; H to 1 Mo; Si to 1 Mo and 1 Si; H to 1 Si), so the two faces' values are of unlike states."], "doubts": ["Some of these results are doubtful; see the notes after them."], "notes_on_the_results": {"doubts": ["On PET-MAD 6 of 56 starts of Si2H6* broke up, so it may split where it reaches the slab, as most of those starts put it in a ready hole in the layer. Its state is only the lowest that stayed whole."]}, "run_times": ["a search for a fragment's layers with the learned potential PET-MAD (84 atoms): 1,198 s on 16 vCPUs (AMD EPYC).", "anneals by molecular dynamics, and relaxations with a learned potential, and not DFT (80 atoms): 90 s on one shared H100.", "relaxations with a learned potential, and not DFT, 2 runs (80 to 88 atoms): 1 s each on one shared H100.", "rev-vdW-DF2 relaxation of a slab in our DFT code, 8 runs (80 to 88 atoms): 91 to 250 s each on 16 vCPUs (AMD EPYC).", "rev-vdW-DF2 single point on a slab in our DFT code, with a search for lower electronic states, 5 runs (80 to 88 atoms): 63 to 911 s each on 16 vCPUs (AMD EPYC, Intel Xeon).", "a search for a fragment's poses with the learned potential PET-MAD (80 atoms): 496 s on 16 vCPUs (AMD EPYC).", "a search for a fragment's poses among spectators with the learned potential PET-MAD (88 atoms): 525 s on 16 vCPUs (AMD EPYC).", "r²SCAN+rVV10 single point on a slab in our DFT code, with a search for lower electronic states, 3 runs (80 to 88 atoms): 173 to 249 s each on 16 vCPUs (AMD EPYC).", "optB88-vdW single point on a slab in our DFT code, with a search for lower electronic states, 3 runs (80 to 88 atoms): 54 to 219 s each on 16 vCPUs (AMD EPYC, Intel Xeon).", "RPBE single point on a slab in our DFT code, with a search for lower electronic states, 3 runs (80 to 88 atoms): 48 to 69 s each on 16 vCPUs (AMD EPYC, Intel Xeon).", "rev-vdW-DF2 force constants of an adsorbate by finite differences in our DFT code, 2 runs (88 atoms): 470 to 650 s each on 16 vCPUs (AMD EPYC, Intel Xeon).", "rev-vdW-DF2 relaxation with a molecule's height held in our DFT code, with the learned potential PET-MAD choosing the steps, 2 runs (88 atoms): 86 to 116 s each on 16 vCPUs (AMD EPYC, Intel Xeon)."]}